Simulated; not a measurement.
{"formula": "Sr2Cu4BiSb3", "space_group": "P-4m2", "property": "orbital make-up of the electronic states", "method": {"name": "r²SCAN, with Löwdin's projections of the states", "program": "our DFT code", "known_error": "In our tests on 61 crystals, our DFT code and VASP agreed within 0.05 eV on a centre and 1 point on a share nine times in ten, but another choice of orbitals often changes a share by 10 to 60% of itself, and typically moves a centre by 0.1 eV, or by 0.3 for an early metal's d and 0.7 for a metal's p."}, "notes": ["Our DFT code projects the states on free atoms' orbitals, made orthogonal by Löwdin's method, and our own script averages over energy, so counts and shares are approximate.", "A shell's centre is the mean energy of the middle 80% of its filled states, over all its element's atoms, and its marks are the means around their 10% and 90% points. Its count includes its share of the bonds, so a formally empty shell has one too.", "Energies are from the Fermi level, and states are counted down to −12 eV, or −17 for Bi 6s, Bi 6p, Sb 5s and Sb 5p. A shell may have gaps between its marks, so its centre is a mean and needn't be a level. Weight in a distant band can pull a mark far out, and the centre too.", "Densities of states are of both spins, and are converged to about 5%, except beside narrow peaks and in dips. Those at the Fermi level are averaged over about 0.1 eV, so beside a steep edge they take in its tail.", "The rest of the states lies in shells that aren't named, such as most elements' outer s, or in no orbital, as between the atoms. Most metals' empty p shells aren't projected on, so their neighbours' counts and shares take in part of that weight.", "The empty d shell of Sr is projected on for the shares, and not for the counts.", "The d shell of Sr is wide enough to take in part of the neighbours' states, so its weight at the Fermi level can be too high.", "These states are calculated without spin–orbit coupling, which would split Bi 6p and Sb 5p."], "values": {"filled_shells": {"Cu 3d": {"electrons_per_atom": 9.8, "centre_eV": -3.09, "lower_mark_eV": -3.9, "upper_mark_eV": -2.1}, "Bi 6s": {"electrons_per_atom": 1.9, "centre_eV": -11.24, "lower_mark_eV": -12.8, "upper_mark_eV": -4.6}, "Bi 6p": {"electrons_per_atom": 3.7, "centre_eV": -3.39, "lower_mark_eV": null, "upper_mark_eV": -0.7}, "Sb 5s": {"electrons_per_atom": 1.7, "centre_eV": -9.66, "lower_mark_eV": -10.8, "upper_mark_eV": -4.7}, "Sb 5p": {"electrons_per_atom": 4.2, "centre_eV": -3.09, "lower_mark_eV": -5.3, "upper_mark_eV": -0.7}}, "states_at_the_fermi_level_per_eV_per_atom": 0.3, "mean_states_per_eV_per_atom_in_ranges_from_the_fermi_level": {"−1.5 to 0 eV": 0.44, "−0.3 to 0 eV": 0.36, "0 to 0.3 eV": 0.23, "0 to 1.5 eV": 0.16}, "shares_at_the_fermi_level_percent": {"Sb 5p": 41, "Cu 3d": 18, "Bi 6p": 17, "Sr 4d": 12, "Sb 5s": 3, "Bi 6s": 1, "the rest": 7}, "states_at_the_fermi_level_per_eV_per_atom_of_its_element": {"Sr 4d": 0.19, "Cu 3d": 0.13, "Bi 6s": 0.036, "Bi 6p": 0.52, "Sb 5s": 0.031, "Sb 5p": 0.41}}, "structure": {"cell": {"a": 4.591, "c": 10.899}, "sites": [["Sr", "2g", 0, 0.5, 0.2319], ["Cu", "1a", 0, 0, 0], ["Cu", "1b", 0.5, 0.5, 0], ["Cu", "2g", 0, 0.5, 0.6387], ["Bi", "1c", 0.5, 0.5, 0.5], ["Sb", "1d", 0, 0, 0.5], ["Sb", "2g", 0, 0.5, 0.8727]], "relaxed_in": "r²SCAN", "starting_structure": "a calculated one from the Alexandria database"}, "ground_state": {"method": "r²SCAN", "program": "our DFT code", "energy_above_hull_meV_per_atom": 37, "magnetic_order": "none"}, "notes_on_the_results": {"notes": ["Part of Bi 6p lies far down, among the s bands, which pull its lower mark down to −7.0 eV, so that isn't given as a value.", "Within 1.5 eV of the Fermi level the density of states, per eV and atom and averaged over about 0.1 eV, is highest (0.63) at the lower end of that range. Within 1.5 eV of the Fermi level it is lowest (0.10) at +1.05 eV."]}, "run_times": {"this_property": ["Our DFT code, r²SCAN single point with density of states, 2 runs (10 atoms, 256 k-points, 1,176-point k-mesh for the density of states): 41 to 43 s each on 16 vCPUs (AMD EPYC).", "Of these, the runs added for the analysis of the shells (methods run: r²SCAN) used 11 vCPU-minutes.", "Of these, the runs added for the analysis of the Fermi level (methods run: r²SCAN) used 11 vCPU-minutes.", "A calculation may also rest on runs that weren't added for it."]}}